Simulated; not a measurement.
{"series": "Loss of Cl from MHCl as a radical, in the gas", "what_changes": "the central atom, M", "about": "These values are gathered from the members' own records, and the series may have further members that aren't given here. A pair of members is compared in the methods that have both. The methods disagree on it if two put it in opposite orders, each by more than any stated margin, and it's otherwise too close to tell if one is within that margin. Signs are counted likewise. A percentage is null where the mean size is within the margin. Agreement between methods doesn't show that they're right.", "quantities": [{"quantity": "the reaction's enthalpy at 298 K, in kJ/mol", "methods_and_checks": ["Single points, in Gaussian bases, on PBE0-D3(BJ) structures, with shared vibrational and spin–orbit terms. CCSD(T) is in a triple-zeta basis, with MP2's correction to quadruple zeta. A member may never have been made. The check that follows covers only the members that are marked as within it. On 36 measured main-group bond enthalpies (nearly all to H, halogens or alkyls, and none of them to Ga or In), ωB97M-V is off by a mean of 10 kJ/mol (3.1%), and passes the marks that were set beforehand."], "members": [{"member": "ZnHCl", "note": "It's within the check.", "ωB97M-V": 456.2, "PBE0-D3(BJ)": 446.9, "r²SCAN-D4": 452.1, "ωB97M(2)": 454.2, "CCSD(T)": 457.1}, {"member": "SeHCl", "note": "It's within the check.", "ωB97M-V": 247.2, "PBE0-D3(BJ)": 252.8, "r²SCAN-D4": 250.0, "ωB97M(2)": 247.1, "CCSD(T)": 239.0}, {"member": "TeHCl", "note": "It's within the check. TeH has a degenerate ground state, whose spin–orbit lowering (about 22 kJ/mol to first order) is treated only roughly, and may be missed in part or wholly. Every method shares that error.", "ωB97M-V": 244.0, "PBE0-D3(BJ)": 249.0, "r²SCAN-D4": 246.2, "ωB97M(2)": 244.0, "CCSD(T)": 237.1}], "agreement": {"margin": 4.0, "all methods": {"on_each_member's_sign": {"agree": 3, "disagree": 0}, "on_each_pair's_order": {"agree": 2, "disagree": 0, "too_close_to_tell": 1}}, "PBE0-D3(BJ) against ωB97M-V": {"on_each_member's_sign": {"agree": 3, "disagree": 0}, "on_each_pair's_order": {"agree": 2, "disagree": 0, "too_close_to_tell": 1}, "mean_difference": 0.433, "mean_absolute_difference_as_percent_of_the_mean_size": 2.1, "mean_absolute_difference_in_changes_between_members_as_percent_of_their_mean_size": 7.0}, "r²SCAN-D4 against ωB97M-V": {"on_each_member's_sign": {"agree": 3, "disagree": 0}, "on_each_pair's_order": {"agree": 2, "disagree": 0, "too_close_to_tell": 1}, "mean_difference": 0.3, "mean_absolute_difference_as_percent_of_the_mean_size": 1.0, "mean_absolute_difference_in_changes_between_members_as_percent_of_their_mean_size": 3.3}, "ωB97M(2) against ωB97M-V": {"on_each_member's_sign": {"agree": 3, "disagree": 0}, "on_each_pair's_order": {"agree": 2, "disagree": 0, "too_close_to_tell": 1}, "mean_difference": -0.7, "mean_absolute_difference_as_percent_of_the_mean_size": 0.2, "mean_absolute_difference_in_changes_between_members_as_percent_of_their_mean_size": 0.9}, "CCSD(T) against ωB97M-V": {"on_each_member's_sign": {"agree": 3, "disagree": 0}, "on_each_pair's_order": {"agree": 2, "disagree": 0, "too_close_to_tell": 1}, "mean_difference": -4.73, "mean_absolute_difference_as_percent_of_the_mean_size": 1.7, "mean_absolute_difference_in_changes_between_members_as_percent_of_their_mean_size": 4.3}}}, {"quantity": "the length of the bond that breaks, in Å", "methods_and_checks": ["Relaxed in PBE0-D3(BJ), in the DFT code. On 33 measured gas-phase bond lengths, PBE0-D3(BJ) is off by a mean of 0.009 Å (0.5%), and passes the marks that were set beforehand."], "members": [{"member": "ZnHCl", "PBE0-D3(BJ)": 2.084}, {"member": "SeHCl", "PBE0-D3(BJ)": 2.159}, {"member": "TeHCl", "PBE0-D3(BJ)": 2.332}]}]}